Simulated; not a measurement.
{"property": "adsorption energy", "adsorbate": "NH", "adsorbate_name": "imidogen", "adsorbate_formula": "HN", "surface": "α-quartz SiO₂(0001) with 9.7 geminal silanols per nm²", "series": ["Adsorption of NHx on α-quartz SiO₂(0001) with 9.7 geminal silanols per nm², changing the number of H", "Adsorption of NH on hydroxylated SiO₂, changing its form and face"], "definition": "The energy of the slab with one adsorbate, less those of the relaxed clean slab and the free adsorbate, so that a negative one means binding. It has no zero-point, thermal or spin–orbit term.", "method": "Plane-wave PAW DFT, with a dipole correction and Gaussian smearing of 0.01 eV, extrapolated to none. r²SCAN+rVV10 relaxed the slabs at a cutoff of 570 eV with the Γ point. rev-vdW-DF2, RPBE-D3, HSE06-D3 and ωB97M-V are self-consistent single points on those structures, at 510 eV (570 for ωB97M-V). D3 is the dftd3 library's, with zero damping for RPBE and Becke–Johnson damping for HSE06. The free adsorbate is in a box, at Γ. The DFT code's cutoffs are the middle of a smooth edge, and its single points have its search for lower electronic states. The slab's runs have no spin, and that with the adsorbate was tested for a magnetic state.", "slab": "The slab was cut from the bulk crystal, with five planes of Si. Its lowest layers are held at the bulk's places, and their cut bonds are capped with OH. Its top was annealed with the learned potential PET-MAD-S 1.6, and r²SCAN+rVV10 then chose among several forms. Its cell has 35 Si, 84 O and 28 H, and one adsorbate on one side, which is 0.70 per nm².", "search": "The learned potential PET-MAD with D3 proposed poses from 80 starts and 24 further moves, and a second search proposed other sites for a product. DFT took a few steps in 23 trials, starting with 0 or 2 unpaired electrons, and went on to relax 4. The search was for the whole molecule, and didn't look for its reactions, whose products may lie much lower. Starts were put in contact, so a barrier may lie between the gas and a structure here.", "known_errors": "Against 14 measured energies of small molecules on hydroxylated silica, r²SCAN+rVV10 failed our check. It missed them by 0.51 eV on average (95% of their mean), mostly binding too strongly, and changes between like cases by 0.30 eV (326%). The other methods' errors in the energies were 83% in rev-vdW-DF2, 78% in RPBE-D3, 101% in HSE06-D3 and 93% in ωB97M-V. All but one of those cases set a powder against the best site of a small patch of glass, which has deep hollows and strained Si. They leave out additions across a Si–O bond, by a rule made after the first results. On quartz, the one crystal, r²SCAN+rVV10's error was 5%. None of those adsorbates was a radical or a reactive fragment. In 76 adsorptions of molecules on silicon and, less often, its oxide and nitride, mostly weak ones, the mean differences from our values corrected to CCSD(T) were 8% (0.05 eV) for r²SCAN+rVV10, 10% for rev-vdW-DF2, 12% for ωB97M-V, 15% for RPBE-D3 and 17% for HSE06-D3. In 70 random cases, two searches that were at least as thorough as this one differed by over 0.05 eV in five (by up to 1.2 eV, or about 50%), and in a sixth only one of them found a minimum with the molecule whole. So a lower structure is missed in a few per cent or more. In 25 cases, 1.3 to 2 times the area moved the energy by 0.02 eV on average (1%), and 0.19 at most. In 27 cases on nine crystalline faces, a slab half as thick again moved it by 0.01 eV on average (1%) and 0.08 at most, but on rutile TiO₂(110) the thickness moved it by up to 0.3 eV (12%).", "adsorption_energy_eV": {"r²SCAN+rVV10": -0.35, "rev-vdW-DF2": -0.69, "RPBE-D3": -0.37, "HSE06-D3": -0.35, "ωB97M-V": -0.32}, "agreement": "The 5 functionals agree on the sign. They span 0.37 eV, or 106% of r²SCAN+rVV10's value.", "lower_product_from_another_start": {"about": "So in r²SCAN+rVV10 the whole adsorbate is at best metastable. The barrier to this wasn't calculated and may be high, and other products may lie lower.", "binding": "It has become H2NO (with OH from the slab, bonded to the surface's Si). Within the slab 1 Si–O bond opened.", "energy_from_the_same_zero_eV": {"r²SCAN+rVV10": -1.31, "rev-vdW-DF2": -1.61, "RPBE-D3": -1.29, "HSE06-D3": -1.4, "ωB97M-V": -1.38}}, "in_r²SCAN+rVV10": {"geometry": {"about": "A bond here is a distance within 0.4 Å of the sum of two covalent radii, or 0.3 Å with H.", "binding": "Its N is bonded to 1 O and 1 Si of the surface. It accepts 1 hydrogen bond.", "bonds_to_the_surface": {"adsorbate N to surface Si (which had bonds to 4 O)": {"ang": [1.84], "bond_index_ICOBI": [0.52]}, "adsorbate N to surface O (which had bonds to 1 H and 1 Si)": {"ang": [1.54], "bond_index_ICOBI": [0.93]}}, "hydrogen_bonds_ang": [{"surface O–H···N": 1.72}], "height_of_its_lowest_N_over_the_outermost_O_ang": 0.57, "its_most_changed_bonds_free_and_adsorbed_ang": {"N–H": [[1.04, 1.021]]}, "largest_move_in_the_slab_but_for_H_ang": {"O": 0.61}, "shortest_distance_to_its_periodic_images_ang": 12.37}, "parts_of_the_energy_eV": {"straining_the_slab": 1.65, "straining_the_adsorbate": 0.01, "joining_the_two_in_those_shapes": -2.01}, "rVV10's_term_within_the_whole_eV": -0.12, "bader_charges_e": {"net_on_the_adsorbate's_atoms": -0.47, "at_its_closest_bonds_before_and_after": {"surface Si (which had bonds to 4 O)": [3.35, 3.34], "adsorbate N": [-0.32, -0.84], "surface O (which had bonds to 1 H and 1 Si)": [-1.5, -1.03]}}, "dipole_of_the_free_adsorbate_debye": 1.52, "shift_of_the_vacuum_level_on_adsorption_eV": -0.25, "moments_muB": {"free_adsorbate": 2.0, "clean_slab": 0.0, "slab_with_the_adsorbate": 0.0, "of_which_on_the_adsorbate_by_hirshfeld": 0.0}, "vibrations": {"about": "Harmonic and unscaled. The slab is fixed but for atoms bonded to the adsorbate (unless 6.5 or more times as heavy as their partner), so some modes are partly the slab's. The zero-point change is with all of it fixed. The adsorbed list has only modes with over 12% of their kinetic energy on the adsorbate. Modes against the surface are rough, and those under 100 cm⁻¹ aren't listed.", "free_per_cm": [3262], "adsorbed_per_cm": [3439, 1337, 944, 862, 695, 676, 660, 408, 323, 295, 222], "change_of_zero_point_energy_on_adsorption_eV": 0.23}, "other_relaxed_structures": [{"binding": "No atom of it is within bonding distance of the surface, and it has no ordinary hydrogen bond.", "moment_muB": 2.0, "energy_from_the_same_zero_eV": -0.23}], "structure": {"about": "In Å, from the slab's nearest atom, with z along the outward normal.", "cell_ang": [[12.878, 0.0, 0.0], [-6.439, 11.153, 0.0], [0.0, 0.0, 26.0]], "adsorbate": ["N 0.50 0.93 1.12", "H -0.04 0.63 1.94"], "nearest_atoms_of_the_slab": ["O 0.00 0.00 0.00", "H 2.21 0.92 0.95", "Si -0.55 1.69 -0.19", "H -0.38 -0.90 0.35", "O 0.66 2.53 -0.85", "O -1.59 2.55 0.76", "O 3.20 1.04 0.77", "O -0.62 -2.31 0.66", "O -1.54 1.41 -1.51", "H -2.53 2.45 0.54", "H 3.50 2.71 0.59", "H -1.58 -2.52 0.63", "H -1.19 4.33 0.62", "Si 4.03 0.10 -0.25", "O 3.08 -0.29 -1.50", "O 1.59 -2.28 -0.79"]}}, "orbital_levels_from_the_vacuum_eV": {"about": "A thin slab's edges differ from a thick crystal's, and may be those of either face. An empty level within 1.2 eV of the vacuum is left out.", "r²SCAN+rVV10": {"clean_slab_over_the_whole_zone": {"highest_filled": -8.37, "lowest_empty": -1.91}, "free_adsorbate": {"highest_filled": -8.48, "lowest_empty": -3.37}, "with_the_adsorbate_on_the_mesh": {"highest_filled": -6.99, "lowest_empty": -1.7, "shares_of_those_on_the_adsorbate": [0.52, 0.09]}}, "HSE06": {"clean_slab_over_the_whole_zone": {"highest_filled": -9.29, "lowest_empty": -1.64}, "free_adsorbate": {"highest_filled": -9.35, "lowest_empty": -2.98}, "with_the_adsorbate_on_the_mesh": {"highest_filled": -7.84, "lowest_empty": -1.41, "shares_of_those_on_the_adsorbate": [0.53, 0.02]}}}, "runs_below": "They are those on the slab with its adsorbate, and any that ran out of memory. The references' had like inputs, and are left out with their warnings. The first steps were stopped after six on purpose, which the DFT code can call a failure.", "run_times": ["search for poses with the learned potential PET-MAD-S 1.6.0 and D3 (149 atoms): 1,199 s on 16 vCPUs (AMD EPYC).", "r²SCAN+rVV10 first steps from several poses in the DFT code, 6 runs (149 atoms): 218 to 849 s each on 8 vCPUs (AMD EPYC, Intel Xeon).", "r²SCAN+rVV10 relaxation, 3 runs (149 atoms): 123 to 293 s each on 8 vCPUs (AMD EPYC).", "relaxations with a learned potential, and not DFT (149 atoms): 13 s on one shared H100.", "r²SCAN+rVV10 forces at displaced structures, for vibrations, in the DFT code (149 atoms): 437 s on 8 vCPUs (AMD EPYC).", "r²SCAN+rVV10 single point, 3 runs (149 atoms): 84 to 173 s each on 8 vCPUs (AMD EPYC).", "rev-vdW-DF2 and RPBE single points, 2 runs (149 atoms): 29 to 51 s each on 8 vCPUs (AMD EPYC, Intel Xeon).", "HSE06 single point, 2 runs (149 atoms): 412 to 467 s each on 8 vCPUs (AMD EPYC, Intel Xeon).", "ωB97M-V single point, 2 runs (149 atoms): 1,878 to 2,009 s each on 8 vCPUs (Intel Xeon)."]}